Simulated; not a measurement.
{"formula": "TiTaCAs", "space_group": "P6_3mc", "property": "orbital make-up of the electronic states", "method": {"name": "r²SCAN, with Löwdin's projections of the states", "program": "our DFT code", "known_error": "In our tests on 61 crystals, our DFT code and VASP agreed within 0.05 eV on a centre and 1 point on a share nine times in ten, but another choice of orbitals often changes a share by 10 to 60% of itself, and typically moves a centre by 0.1 eV, or by 0.3 for an early metal's d and 0.7 for a metal's p."}, "notes": ["Our DFT code projects the states on free atoms' orbitals, made orthogonal by Löwdin's method, and our own script averages over energy, so counts and shares are approximate.", "A shell's centre is the mean energy of the middle 80% of its filled states, over all its element's atoms, and its marks are the means around their 10% and 90% points. Its count includes its share of the bonds, so a formally empty shell has one too.", "Energies are from the Fermi level, and states are counted down to −17 eV. A shell may have gaps between its marks, so its centre is a mean and needn't be a level. Weight in a distant band can pull a mark far out, and the centre too.", "Densities of states are of both spins, and are converged to about 5%, except beside narrow peaks and in dips. Those at the Fermi level are averaged over about 0.1 eV, so beside a steep edge they take in its tail.", "The rest of the states lies in shells that aren't named, such as most elements' outer s, or in no orbital, as between the atoms. Most metals' empty p shells aren't projected on, so their neighbours' counts and shares take in part of that weight.", "These states are calculated without spin–orbit coupling, which would split Ta 5d."], "structure": {"cell": {"a": 3.273, "c": 11.801}, "sites": [["Ti", "2b", "1/3", "2/3", 0], ["Ta", "2b", "1/3", "2/3", 0.3084], ["C", "2a", 0, 0, 0.4066], ["As", "2b", "1/3", "2/3", 0.6528]], "relaxed_in": "r²SCAN", "starting_structure": "a calculated one from the Open Quantum Materials Database"}, "values": {"filled_shells": {"Ti 3d": {"electrons_per_atom": 2.9, "centre_eV": -2.79, "lower_mark_eV": -7.4, "upper_mark_eV": -0.6}, "Ta 5d": {"electrons_per_atom": 3.9, "centre_eV": null, "lower_mark_eV": null, "upper_mark_eV": -0.7}, "C 2p": {"electrons_per_atom": 3.4, "centre_eV": -4.21, "lower_mark_eV": -6.0, "upper_mark_eV": -2.7}, "As 4s": {"electrons_per_atom": 1.5, "centre_eV": -11.68, "lower_mark_eV": -13.1, "upper_mark_eV": -8.3}, "As 4p": {"electrons_per_atom": 3.7, "centre_eV": -3.76, "lower_mark_eV": -6.3, "upper_mark_eV": -1.1}}, "states_at_the_fermi_level_per_eV_per_atom": 0.2, "mean_states_per_eV_per_atom_in_ranges_from_the_fermi_level": {"−1.5 to 0 eV": 0.42, "−0.3 to 0 eV": 0.22, "0 to 0.3 eV": 0.21, "0 to 1.5 eV": 0.35}, "shares_at_the_fermi_level_percent": {"Ti 3d": 47, "Ta 5d": 39, "As 4p": 6, "C 2p": 4, "As 4s": 1, "the rest": 2}, "states_at_the_fermi_level_per_eV_per_atom_of_its_element": {"Ti 3d": 0.38, "Ta 5d": 0.31, "C 2p": 0.032, "As 4s": 0.008, "As 4p": 0.05}}, "ground_state": {"method": "r²SCAN", "program": "our DFT code", "energy_above_hull_meV_per_atom": 0, "magnetic_order": "none"}, "notes_on_the_results": {"notes": ["Part of Ta 5d lies far down, among the s bands, which pull its lower mark down to −9.5 eV, and can pull its centre too, which comes out at −3.76 eV, so neither is given as a value.", "Within 1.5 eV of the Fermi level the density of states, per eV and atom and averaged over about 0.1 eV, is highest (0.64) at −0.85 eV. It stays above half of that from −1.43 to −0.33 eV. Within 1.5 eV of the Fermi level it is lowest (0.18) at −0.05 eV."]}, "run_times": {"this_property": ["Our DFT code, r²SCAN single point with density of states (8 atoms, 432 k-points, 3,174-point k-mesh for the density of states): 43 s on 4 vCPUs (AMD EPYC)."]}}